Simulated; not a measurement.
{"formula": "Rb5AgO2S", "space_group": "P4/mmm", "property": "band gap under pressure", "method": {"name": "r²SCAN+rVV10, from cells of slightly less and more volume with the shape and atoms relaxed, at 0 K", "program": "dft", "known_error": "In our tests of r²SCAN on nine mostly stiff crystals without moments, the gap's dE/d ln V was on average 1.0 eV from the measured one and its dE/dP 7 meV per GPa, though a soft crystal's error per GPa can be many times that."}, "notes": ["The remaining notes are on the crystal's structure and ground state.", "r²SCAN+rVV10 puts Cu's and Ag's filled d levels too high, so such a compound's gap is typically 0.6 to 1.1 eV too narrow, and can close."], "caution": "Some of these results are doubtful; see the notes after them.", "values": {"gap_slope_with_pressure_meV_per_GPa": null, "gap_slope_with_log_volume_eV": null, "least_direct_gap_slope_with_log_volume_eV": null, "hydrostatic_bulk_modulus_GPa": 25.6}, "structure": {"cell": {"a": 5.45, "c": 9.394}, "sites": [["Rb", "1a", 0, 0, 0], ["Rb", "4i", 0, 0.5, 0.2435], ["Ag", "1b", 0, 0, 0.5], ["O", "2g", 0, 0, 0.2869], ["S", "1c", 0.5, 0.5, 0]], "relaxed_in": "r²SCAN+rVV10", "starting_structure": "a calculated one, made by putting other elements into a structure from the Materials Project or the Crystallography Open Database and relaxing it with the learned potential PET-OMat"}, "ground_state": {"method": "r²SCAN+rVV10", "program": "dft", "energy_above_hull_meV_per_atom": 25, "band_gap_eV": 1.56, "magnetic_order": "none"}, "notes_on_the_results": {"notes": ["With 2% less and more volume (steps of 0.02 in ln V), and the shape and atoms relaxed, the pressure changes by +0.54 and −0.49 GPa, which is a bulk modulus of 25.6 GPa. Each 1% of volume changes a by 0.40% and c by 0.20%.", "The r²SCAN+rVV10 gap changes by −18 meV when squeezed and by +7 meV when stretched. Those make no single slope. The squeezed side alone gives a dE/d ln V of 0.88 eV and the stretched side 0.33, and neither counts as a result.", "The least direct gap changes by +7 meV when squeezed and by −24 meV when stretched. Those make no single slope. The squeezed side alone gives a dE/d ln V of −0.37 eV and the stretched side −1.19, and neither counts as a result."]}, "run_times": {"this_property": ["r²SCAN+rVV10 relaxation in a fixed cell, 7 runs (9 atoms, 128 k-points): from 9 s to 24 s (both of those: 3 steps) on 16 vCPUs (Intel Xeon), summing to 93 s.", "r²SCAN+rVV10 single point with band energies, 3 runs (9 atoms, 36 k-points, bands at 15 k-points): 45 to 46 s each on 4 vCPUs (Intel Xeon), summing to 2.3 min.", "Together these used 34 vCPU-minutes."]}}